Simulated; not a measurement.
{"formula": "NiIr", "space_group": "C2/m", "property": "altermagnetism and spin splitting", "method": {"name": "r²SCAN", "program": "dft", "known_error": "Its classing of a given order agreed with a second analysis for all 137 antiferromagnets in our tests, so it is as sure as the calculated order and structure."}, "notes": ["The values leave out spin–orbit coupling."], "caution": "The crystal's structure or ground state is in some doubt; see the notes after the results.", "structure": {"cell": {"a": 9.472, "b": 2.696, "c": 4.396, "beta": 116.8}, "sites": [["Ni", "4i", 0.1273, 0, 0.2993], ["Ir", "4i", 0.3769, 0, 0.1997]], "relaxed_in": "r²SCAN", "starting_structure": "a calculated one from the Alexandria database"}, "values": {"is_altermagnet": false, "largest_spin_moment_within_a_sphere_μB": 0.6}, "ground_state": {"method": "r²SCAN", "program": "dft", "energy_above_hull_meV_per_atom": 52, "magnetic_order": "antiferromagnetic"}, "notes_on_the_results": {"notes": ["In the calculated order, spins are parallel out to 2.58 Å, and opposed in all of the Ni–Ni pairs at 2.65 Å and in none at 2.70 Å. The real crystal's pattern can be another.", "It isn't an altermagnet, since a translation takes one spin's atoms to the other's, which makes the two spins' bands the same at every k-point. None of the orders that were searched is one.", "The remaining notes are on the crystal's structure and ground state.", "The crystal lies 52 meV per atom above another structure of this formula, one from Alexandria in space group I4_1/amd.", "DFT often gives a metal weak moments that the real one lacks, so this one's may not be real."]}}